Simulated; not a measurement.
{"formula": "Y2FeSi", "space_group": "Amm2", "property": "magnetic ground state among collinear orders", "method": {"name": "r²SCAN", "program": "dft", "known_error": "On metals of V to Ni other than oxides and halides in our tests, it told rightly whether a magnet has a net moment or is an antiferromagnet in 82 of 96, made strong magnets' net moments 14% too large on average, and gave moments to 13 of 22 that have no magnetic order. Its competing phases and elements may have used any of our builds. Put on one zero, their energies agreed within 0.13 meV per atom in nine of ten, but about one magnetic run in fifty ended in another state."}, "notes": ["The moments are spins alone, and a site's is that within a sphere whose radius is about 0.4 of its atom's shortest bond.", "A label such as Y1 counts that element's sites, in the structure's order.", "The polarisation is averaged over about 0.1 eV.", "Moments that are too large can reverse the polarisation's sign, as they do in iron.", "r²SCAN puts the magnetic metals Cr, Fe and Co too low in energy beside many of their compounds, so one that has been made can seem unstable, most of all where that element is among its competing phases.", "In our tests r²SCAN made most magnetic metals' net moments too large, a few by over half. A weak moment can be several times too large, and even a large one may not be real."], "caution": "Some of these results are doubtful; see the notes after them.", "values": {"magnetic_order": "ferromagnetic", "kind_of_order_is_decided_in_this_method": true, "net_moment_μB_per_formula_unit": 2.0, "magnetisation_T": 0.26, "site_moments_μB": {"Y1": -0.14, "Y2": -0.21, "Fe": 2.77, "Si": 0.06}, "spin_polarisation_at_fermi_level_percent": 29, "list_of_orders": [{"order": "parallel spins", "energy_meV_per_magnetic_atom": 0}, {"order": "spins opposed in none of the Fe–Fe pairs at 4.03 Å, none at 4.07 Å and half at 5.80 Å", "energy_meV_per_magnetic_atom": 39}, {"order": "spins opposed in none of the Fe–Fe pairs at 4.03 Å, none at 4.07 Å and all at 5.80 Å", "energy_meV_per_magnetic_atom": 75}, {"order": "spins opposed in none of the Fe–Fe pairs at 4.03 Å, all at 4.07 Å and all at 5.80 Å", "energy_meV_per_magnetic_atom": 178}, {"order": "spins opposed in all of the Fe–Fe pairs at 4.03 Å, all at 4.07 Å and half at 5.80 Å", "energy_meV_per_magnetic_atom": 184}]}, "structure": {"cell": {"a": 4.071, "b": 4.027, "c": 10.883}, "sites": [["Y", "2a", 0, 0, 0], ["Y", "2b", 0.5, 0, 0.2854], ["Fe", "2a", 0, 0, 0.7037], ["Si", "2b", 0.5, 0, 0.5761]], "relaxed_in": "r²SCAN", "starting_structure": "a calculated one from the Alexandria database"}, "ground_state": {"method": "r²SCAN", "program": "dft", "energy_above_hull_meV_per_atom": 100}, "notes_on_the_results": {"notes": ["By their coarse meshes of k-points, the list's energies can be several meV off.", "This is the lowest state found from eight collinear starts. The list's distances and energies, per Fe, are from rougher runs with fewer k-points, on the structure relaxed from parallel spins. With the two compared states relaxed and with the full k-points, the best other state of short period (spins opposed in none of the pairs at 4.03 Å, none at 4.07 Å and all at 5.80 Å) lies 71 meV per Fe higher. An order that turns over less often, as with two layers up and two down, or unevenly, as with one spin in four, lies closer to parallel spins, at +39 meV per Fe in the rougher runs, but isn't counted as the best other state. The list leaves out further states, from +182 up."]}}